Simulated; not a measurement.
{"formula": "ScCuIn", "space_group": "P-6m2", "property": "electric field gradients and quadrupole couplings", "method": {"name": "r²SCAN", "program": "dft", "known_error": "In our tests on 74 crystals, 83 quadrupole couplings of various elements lay typically 10% from the measured ones, and within 25% four times in five, though small ones can be far off."}, "notes": ["The gradients are for atoms at rest. Vzz is the tensor's principal value of largest size. A coupling is the size of eQVzz/h, for the isotope's tabulated quadrupole moment Q (Stone, IAEA, INDC(NDS)-0833, 2021).", "Spin–orbit coupling is left out, which can move the gradients at and beside In. In our tests it moved some heavy elements' by next to nothing, and Bi's in Bi₂Se₃ by over half."], "caution": "Some of these results are doubtful; see the notes after them.", "structure": {"cell": {"a": 4.481, "c": 3.271}, "sites": [["Sc", "1a", 0, 0, 0], ["Cu", "1d", "1/3", "2/3", 0.5], ["In", "1f", "2/3", "1/3", 0.5]], "relaxed_in": "r²SCAN", "starting_structure": "a guess, made by putting other elements into a known structure and scaling its cell"}, "values": {"sites": {"Sc": {"Vzz_1e21_V_per_m2": -1.86, "asymmetry": 0.0, "isotope": "45Sc", "quadrupole_coupling_size_MHz": 9.88, "highest_NQR_line_MHz": 2.12}, "Cu": {"Vzz_1e21_V_per_m2": 4.53, "asymmetry": 0.0, "Vzz_axis": "along c", "isotope": "63Cu", "quadrupole_coupling_size_MHz": 24.1, "highest_NQR_line_MHz": 12.1}, "In": {"Vzz_1e21_V_per_m2": 17.5, "asymmetry": 0.0, "isotope": "115In", "quadrupole_coupling_size_MHz": 327, "highest_NQR_line_MHz": 54.5}}}, "ground_state": {"method": "r²SCAN", "program": "dft", "energy_above_hull_meV_per_atom": 68, "magnetic_order": "none"}, "notes_on_the_results": {"notes": ["By Löwdin's projections, Cu's d orbitals hold 9.73 electrons, and dxy + dx²−y² − (dxz + dyz)/2 − dz² is −0.05, with z along the axis of Vzz. These counts move charge from anions to cations, so they compare only between sites with like neighbours, and to about 0.03 electron. A positive imbalance makes Vzz more positive, but uneven p orbitals, which aren't counted, often outweigh it.", "At Sc and In, a coarser mesh of k-points may change the gradient by up to a quarter, or by 0.04 × 10²¹ V/m² where it is small.", "The remaining notes are on the crystal's structure and ground state.", "The crystal lies 68 meV per atom above another structure of this formula, one built by analogy with a form of YCuIn, in space group P-62m."]}, "run_times": {"this_property": ["r²SCAN single point with electric field gradients (3 atoms, 21,250 k-points): 26 s on 16 vCPUs (Intel Xeon).", "r²SCAN single point with electric field gradients (3 atoms, 8,100 k-points): 53 s on 4 vCPUs (Intel Xeon).", "r²SCAN single point (3 atoms, 4,500 k-points): 38 s on 4 vCPUs (Intel Xeon).", "Together these used 13 vCPU-minutes."]}}